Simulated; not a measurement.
{"property": "adsorption energy", "adsorbate": "GeCl4", "adsorbate_name": "germanium tetrachloride", "adsorbate_formula": "Cl4Ge", "surface": "bare TiN(100)", "series": ["Adsorption of the compounds MCl4 on bare TiN(100), changing the central atom M", "Adsorption of GeCl4 on the metals, nitrides and oxides that meet in selective deposition, changing the surface"], "definition": "The energy of the slab with one adsorbate, less those of the relaxed clean slab and the free adsorbate, so that a negative one means binding. It has no zero-point, thermal or spin–orbit term.", "method": "Plane-wave PAW DFT, with a dipole correction and Gaussian smearing of 0.2 eV, extrapolated to none. r²SCAN+rVV10 relaxed the slabs at a cutoff of 570 eV with a shifted 2×2 mesh, and their energies are single points with a Γ-centred 3×3 mesh. rev-vdW-DF2 and vdW-DF2 each relaxed the lowest structure and its references again, with no search of its own (so a looser form may be lower in it) and with the slab scaled to its own lattice, at 510 eV (570 for vdW-DF2). The free adsorbate is in a box, at Γ with 0.01 eV of smearing. The DFT code's cutoffs are the middle of a smooth edge, and its single points have its search for lower electronic states. The slab's runs have no spin.", "slab": "The slab was cut from the bulk crystal, with 4 atomic layers. The lowest 2 are held at the bulk's places. Its cell has 52 Ti and 52 N, and one adsorbate on one side, which is 0.86 per nm².", "search": "The learned potential PET-MAD with D3 and another learned potential proposed poses from 208 starts and 48 further moves. DFT took a few steps in 8 trials, and went on to relax 3. The search was for the whole molecule, and didn't look for its reactions, whose products may lie much lower. Starts were put in contact, so a barrier may lie between the gas and a structure here.", "known_errors": "Against 5 measured energies of small molecules on RuO₂, IrO₂ and TiN, r²SCAN+rVV10 failed our check. It missed them by 0.47 eV on average (41% of their mean), mostly binding too strongly. The other methods' errors in the energies were 31% in rev-vdW-DF2, 17% in vdW-DF2 and 36% in RPBE. None of those adsorbates had Cl or Ge. Against the RPA on its own structures, on Cu, Ru, Mo and TiN, r²SCAN+rVV10 bound molecules more strongly by 0.42 eV on average (44%, in 38 cases), and atoms and radicals by 0.45 eV (12%, in 17). rev-vdW-DF2 did so by 21% and 13%. In 70 random cases, two searches that were at least as thorough as this one differed by over 0.05 eV in five (by up to 1.2 eV, or about 50%), and in a sixth only one of them found a minimum with the molecule whole. So a lower structure is missed in a few per cent or more. In 25 cases, 1.3 to 2 times the area moved the energy by 0.02 eV on average (1%), and 0.19 at most. On ten metallic faces two more held layers moved CO's and O's energies by 0.06 eV on average (2%), and by 0.13 at most. ", "doubts": ["Some of these results are doubtful; see the notes after them."], "adsorption_energy_eV": {"r²SCAN+rVV10": -4.45, "rev-vdW-DF2": -4.21, "vdW-DF2": -4.65}, "agreement": "The 3 functionals agree on the sign. They span 0.44 eV, or 10% of r²SCAN+rVV10's value.", "in_r²SCAN+rVV10": {"geometry": {"about": "A bond here is a distance within 0.4 Å of the sum of two covalent radii, or 0.3 Å with H.", "binding": "4 of its Cl are each bonded to 1 Ti of the surface.", "bonds_to_the_surface": {"adsorbate Cl (which had bonds to 1 Ge) to surface Ti (which had 5 N among its neighbours)": {"ang": [2.5, 2.5, 2.5, 2.5], "bond_index_ICOBI": [0.4, 0.4, 0.4, 0.4]}}, "height_of_its_lowest_Cl_over_the_outermost_N_and_Ti_ang": 2.54, "its_most_changed_bonds_free_and_adsorbed_ang": {"Ge–Cl": [[2.115, 2.504], [2.115, 2.504], [2.115, 2.503], [2.114, 2.502]]}, "largest_move_in_the_slab_but_for_H_ang": {"Ti": 0.13}, "shortest_distance_to_its_periodic_images_ang": 6.27}, "parts_of_the_energy_eV": {"straining_the_slab": 0.74, "straining_the_adsorbate": 5.25, "between_its_periodic_images_without_the_slab": 0.0, "joining_the_two_in_those_shapes": -10.44}, "rVV10's_term_within_the_whole_eV": -0.6, "bader_charges_e": {"net_on_the_adsorbate's_atoms": -1.49, "at_its_closest_bonds_before_and_after": {"adsorbate Cl (which had bonds to 1 Ge)": [-0.49, -0.66], "surface Ti (which had 5 N among its neighbours)": [1.84, 1.91]}}, "dipole_of_the_free_adsorbate_debye": 0.0, "work_function_clean_and_covered_eV": [2.78, 4.03], "d_band_centre_of_the_clean_site_from_the_fermi_level_eV": {"Ti": 0.83}, "vibrations": {"about": "Harmonic and unscaled. The slab is fixed but for atoms bonded to the adsorbate (unless 6.5 or more times as heavy as their partner), so some modes are partly the slab's. The zero-point change is with all of it fixed. The adsorbed list has only modes with over 12% of their kinetic energy on the adsorbate. Modes against the surface are rough, and those under 100 cm⁻¹ aren't listed.", "free_per_cm": [450, 448, 448, 387, 168, 168, 168, 123, 123], "adsorbed_per_cm": [315, 289, 289, 262, 205, 200, 183, 180, 180, 179, 179, 170, 138, 137, 137, 107], "change_of_zero_point_energy_on_adsorption_eV": -0.01}, "other_relaxed_structures": [{"binding": "4 of its Cl are each bonded to 1 Ti of the surface; its Ge is bonded to 1 N of the surface.", "closest_bonds": ["adsorbate Cl (which had bonds to 1 Ge) to surface Ti (which had 5 N among its neighbours), 2.44 Å", "adsorbate Cl (which had bonds to 1 Ge) to surface Ti (which had 5 N among its neighbours), 2.44 Å"], "energy_from_the_same_zero_eV": -4.34}, {"binding": "It is split into Ge (bonded to the surface's Ti) and 4 × Cl (bonded to the surface's Ti). Within the adsorbate 4 Ge–Cl bonds opened.", "energy_from_the_same_zero_eV": -4.43}], "structure": {"about": "In Å, from the slab's nearest atom, with z along the outward normal.", "cell_ang": [[10.77, 0.0, 0.0], [0.0, 10.77, 0.0], [0.0, 0.0, 27.0]], "adsorbate": ["Ge 2.08 0.41 3.41", "Cl 4.37 0.87 2.49", "Cl 1.63 2.70 2.49", "Cl -0.20 -0.04 2.49", "Cl 2.54 -1.87 2.49"], "nearest_atoms_of_the_slab": ["Ti 0.00 0.00 0.00", "Ti 1.67 2.49 0.00", "Ti 2.50 -1.67 0.00", "Ti 4.16 0.83 0.00", "N -2.08 -0.42 -0.03", "N 2.91 -3.75 -0.03", "N 1.25 4.58 -0.03", "N 6.25 1.25 -0.03", "N 4.58 -1.26 -0.04", "N 3.75 2.92 -0.04", "N -0.42 2.08 -0.04", "N 0.41 -2.09 -0.04", "N 2.08 0.41 0.02", "Ti 4.98 -3.32 -0.13", "Ti -2.47 1.66 -0.13", "Ti 0.84 -4.14 -0.13", "Ti -1.65 -2.48 -0.13", "Ti 3.33 4.97 -0.13", "Ti 6.64 -0.83 -0.13", "Ti -0.82 4.14 -0.13", "Ti 5.81 3.31 -0.13"]}}, "as_the_other_functionals_relaxed_it": {"rev-vdW-DF2": {"lattice_longer_by_percent": 0.1, "bond_from_its_Cl_to_Ti_ang": 2.51}, "vdW-DF2": {"lattice_longer_by_percent": 2.5, "bond_from_its_Cl_to_Ti_ang": 2.57}}, "orbital_levels_from_the_vacuum_eV": {"about": "An empty level within 1.2 eV of the vacuum is left out.", "r²SCAN+rVV10": {"free_adsorbate": {"highest_filled": -8.57, "lowest_empty": -3.28}}}, "notes_on_the_results": {"doubts": ["It counts as whole, but has 4 Ge–Cl bonds stretched by over 18%, and so has gone part of the way to a reaction."]}, "runs_below": "They are those on the slab with its adsorbate, and any that ran out of memory. The references' had like inputs, and are left out with their warnings. The first steps were stopped after six on purpose, which the DFT code can call a failure.", "run_times": ["relaxations with a learned potential, and not DFT (109 atoms): 33 s on one shared H100.", "search for poses with the learned potential PET-MAD-S 1.6.0 and D3 (109 atoms): 583 s on 16 vCPUs (Intel Xeon).", "r²SCAN+rVV10 first steps from several poses in the DFT code, 3 runs (109 atoms): 131 to 784 s each on 8 vCPUs (AMD EPYC).", "r²SCAN+rVV10 forces at displaced structures, for vibrations, in the DFT code (109 atoms): 4,595 s on 8 vCPUs (AMD EPYC).", "r²SCAN+rVV10 single point, 3 runs (109 atoms): 194 to 402 s each on 16 vCPUs (AMD EPYC).", "run in the DFT code that needed more memory: 362 s on 8 vCPUs (AMD EPYC).", "rev-vdW-DF2 relaxation (109 atoms): 109 s on 8 vCPUs (AMD EPYC).", "rev-vdW-DF2 single point (109 atoms): 51 s on 16 vCPUs (AMD EPYC).", "vdW-DF2 relaxation (109 atoms): 206 s on 8 vCPUs (Intel Xeon).", "vdW-DF2 single point (109 atoms): 97 s on 16 vCPUs (Intel Xeon)."]}